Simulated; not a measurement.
{"formula": "Mg2RuZn", "space_group": "Imm2", "property": "electric field gradients and quadrupole couplings", "method": {"name": "r²SCAN", "program": "dft", "known_error": "In our tests on 74 crystals, 83 quadrupole couplings of various elements lay typically 10% from the measured ones, and within 25% four times in five, though small ones can be far off."}, "notes": ["The gradients are for atoms at rest. Vzz is the tensor's principal value of largest size. A coupling is the size of eQVzz/h, for the isotope's tabulated quadrupole moment Q (Stone, IAEA, INDC(NDS)-0833, 2021). A site's number counts its element's sites in the structure's order."], "caution": "Some of these results are doubtful; see the notes after them.", "structure": {"cell": {"a": 3.452, "b": 4.191, "c": 8.669}, "sites": [["Mg", "2a", 0, 0, 0], ["Mg", "2b", 0, 0.5, 0.2316], ["Ru", "2a", 0, 0, 0.4805], ["Zn", "2b", 0, 0.5, 0.7555]], "relaxed_in": "r²SCAN", "starting_structure": "a calculated one from the Alexandria database"}, "values": {"sites": {"Mg1": {"Vzz_1e21_V_per_m2": 2.08, "asymmetry": 0.42, "isotope": "25Mg", "quadrupole_coupling_size_MHz": 10.0, "highest_NQR_line_MHz": 2.91}, "Mg2": {"Vzz_1e21_V_per_m2": -0.96, "asymmetry": 0.1, "isotope": "25Mg", "quadrupole_coupling_size_MHz": 4.62, "highest_NQR_line_MHz": 1.38}, "Ru": {"Vzz_1e21_V_per_m2": 6.54, "asymmetry": 0.44, "isotope": "101Ru", "quadrupole_coupling_size_MHz": 72.7, "highest_NQR_line_MHz": 21.1}, "Zn": {"Vzz_1e21_V_per_m2": 3.92, "asymmetry": 0.62, "Vzz_axis": "along b", "isotope": "67Zn", "quadrupole_coupling_size_MHz": 11.6, "highest_NQR_line_MHz": 3.26}}}, "ground_state": {"method": "r²SCAN", "program": "dft", "energy_above_hull_meV_per_atom": 104, "magnetic_order": "none"}, "notes_on_the_results": {"notes": ["At Mg1, Mg2 and Ru, a coarser mesh of k-points may change the gradient by up to a quarter, or by 0.04 × 10²¹ V/m² where it is small."]}, "run_times": {"this_property": ["r²SCAN single point with electric field gradients, 2 runs (4 atoms): 13 s (6,400 k-points) and 31 s (16,384 k-points) on 16 vCPUs (AMD EPYC)."]}}